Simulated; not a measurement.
{"formula": "Hf3Ni4Sb2As2", "space_group": "I-42m", "property": "relaxed structure and formation energy", "method": {"name": "r²SCAN", "program": "dft", "known_error": "On compounds other than oxides and halides in our tests, it missed measured formation enthalpies by 0.06 eV per atom and volumes by 1.6% on average. Its competing phases and elements may have used any of our builds. Put on one zero, their energies agreed within 0.13 meV per atom in nine of ten, but about one magnetic run in fifty ended in another state."}, "notes": ["A learned potential took the relaxation's first steps, and DFT finished it. No distortion of lower symmetry was looked for, except any that an order of spins or orbitals brings, so the crystal may be unstable against one.", "The values with spin–orbit coupling rest on a further run, with no atom moved. All the others leave it out.", "The hull is built from a list of measured and predicted phases of these elements, in the same method. Most of those were relaxed by a learned potential and then loosely by DFT, which in a few left the potential's cell as it was.", "In our tests the cohesive energies of 22 transition metals missed by 0.4 eV per atom on average, and a compound carries its elements' errors in proportion.", "A label such as Hf1 counts that element's sites, in the structure's order.", "Our list of phases has no other structure of this formula, so none was compared."], "caution": "Some of these results are doubtful; see the notes after them.", "structure": {"cell": {"a": 5.969, "c": 11.409}, "sites": [["Hf", "2a", 0, 0, 0], ["Hf", "4d", 0, 0.5, 0.25], ["Ni", "8i", 0.2431, 0.2431, 0.1229], ["Sb", "4e", 0, 0, 0.2647], ["As", "4c", 0, 0.5, 0]], "relaxed_in": "r²SCAN", "before_relaxation": {"source": "a calculated one from the Open Quantum Materials Database", "space_group": "I-42m", "cell": {"a": 6.003, "c": 11.466}, "sites": [["Hf", "2a", 0, 0, 0], ["Hf", "4d", 0, 0.5, 0.25], ["Ni", "8i", 0.2432, 0.2432, 0.1223], ["Sb", "4e", 0, 0, 0.2649], ["As", "4c", 0, 0.5, 0]]}}, "values": {"formation_energy_eV_per_atom": -0.682, "energy_above_hull_meV_per_atom": 49, "cohesive_energy_eV_per_atom": 5.09, "band_gap_eV": 0.52, "gap_is_direct": false, "least_direct_gap_eV": 1.04, "density_g_per_cm3": 9.51, "volume_Å3_per_atom": 18.48, "magnetic_order": "none", "formation_energy_with_spin_orbit_eV_per_atom": -0.681, "band_gap_with_spin_orbit_eV": 0.52, "least_direct_gap_with_spin_orbit_eV": 1.0, "dimensions_of_bonding": 3, "is_polar": false, "nearest_neighbours_Å": {"Hf–Ni": 2.49, "Ni–Sb": 2.52, "Ni–As": 2.53}, "neighbours": {"Hf1": "4 Ni at 2.49 Å, 4 As at 2.98 Å and 2 Sb at 3.02 Å", "Hf2": "4 Ni at 2.56 Å, 2 As at 2.85 Å and 4 Sb at 2.99 Å", "Ni": "3 Hf (1 at 2.49 and 2 at 2.56 Å), 2 Sb at 2.52 and 2.61 Å and 2 As at 2.53 Å", "Sb": "4 Ni (2 at 2.52 and 2 at 2.61 Å) and 5 Hf (4 at 2.99 and 1 at 3.02 Å)", "As": "4 Ni at 2.53 Å and 4 Hf (2 at 2.85 and 2 at 2.98 Å)"}, "lowest_mixture_of_other_formulas": [{"formula": "Hf3Ni4Sb4", "space_group": "I-42m", "share_of_atoms": 0.5, "formation_energy_eV_per_atom": -0.67, "structure_is_from": "OQMD"}, {"formula": "Hf3Ni3As4", "space_group": "I-43d", "share_of_atoms": 0.341, "formation_energy_eV_per_atom": -0.851, "structure_is_from": "Alexandria"}, {"formula": "Hf3Ni7As4", "space_group": "C2/m", "share_of_atoms": 0.159, "formation_energy_eV_per_atom": -0.669, "structure_is_by_analogy": true}], "energy_above_that_mixture_meV_per_atom": 49}, "notes_on_the_results": {"notes": ["With a gap as narrow as this crystal's, r²SCAN can put the wrong valley lowest, as it does in Ge.", "Through its 4 As, Hf1 shares corners with 12 Hf (Hf–As–Hf 90 to 180°). Through its 2 As, Hf2 shares corners with 6 Hf (Hf–As–Hf 90 to 180°). That count leaves out Ni and Sb.", "The formation energy is relative to hcp Hf, ferromagnetic fcc Ni, rhombohedral Sb and black As (not its usual form).", "No moments survive from a start with parallel spins.", "The band gap is indirect, from Γ to the zone-boundary point k = (0, 0, 1). The least direct gap lies at a point near k = (0.07, 0, 0.44). Here k is in the reciprocal axes of the conventional cell.", "Without spin–orbit coupling, a narrow gap in r²SCAN of a compound of Sb, Te, Hg or Tl can be too wide as well as too narrow."]}, "run_times": {"relaxation_and_ground_state": ["The learned potential PET-OMat, first guess at the structure, which DFT may not use (11 atoms): 8 s on 4 vCPUs (AMD EPYC).", "r²SCAN single point, 4 runs (11 atoms): from 12 s (75 k-points) to 18 s (200 k-points) on 4 vCPUs (AMD EPYC), summing to 66 s.", "r²SCAN relaxation (11 atoms, 5×5×5 k-mesh, 5 steps): 27 s on 4 vCPUs (AMD EPYC).", "r²SCAN single point with band energies, 2 runs (11 atoms, 147 k-points): 22 s (bands at 25 k-points) and 29 s (bands at 70 k-points) on 4 vCPUs (AMD EPYC).", "r²SCAN+SOC single point with band energies (11 atoms, 75 k-points, bands at 11 k-points): 17 s on 16 vCPUs (AMD EPYC).", "Together these used 15 vCPU-minutes."]}}